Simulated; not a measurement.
{"formula": "Sc4TiO4Se4", "space_group": "C2/m", "property": "infrared spectrum", "method": {"name": "r²SCAN, from the harmonic vibrations at Γ and the Born charges", "program": "dft", "known_error": "In our tests of r²SCAN on 200 measured infrared and Raman lines of 41 crystals, half of the frequencies were within 1.6% and nine in ten within 7%, soft ones worst, but no intensity was compared with a measurement."}, "notes": ["By symmetry, the optical modes are 12Ag + 6Bg, seen in Raman spectra alone; and 6Au + 12Bu, seen in infrared spectra alone.", "Only a few kinds of bond are examined in naming a mode's motion, so it may also stretch others.", "The lines are at their harmonic, transverse frequencies, and a negative one is imaginary. Stability away from Γ wasn't calculated. Intensities are areas, averaged over directions and for a mole of the formula as it's written. A relative one has the largest as 100, and is null where symmetry forbids the line. Brackets give the direction of the field that is absorbed. Only the main shares of the kinetic energy are given."], "caution": "Some of these results are doubtful; see the notes after them.", "values": {"infrared_active_lines": 18, "strongest_line_cm-1": null}, "structure": {"cell": {"a": 14.874, "b": 3.518, "c": 9.244, "beta": 117.34}, "sites": [["Sc", "4i", 0.2201, 0, 0.3354], ["Sc", "4i", 0.4705, 0, 0.6617], ["Ti", "2a", 0, 0, 0], ["O", "4i", 0.0542, 0, 0.2337], ["O", "4i", 0.3157, 0, 0.5876], ["Se", "4i", 0.1167, 0, 0.6348], ["Se", "4i", 0.3694, 0, 0.9836]], "relaxed_in": "r²SCAN", "starting_structure": "a calculated one from the Open Quantum Materials Database"}, "ground_state": {"method": "r²SCAN", "program": "dft", "energy_above_hull_meV_per_atom": 47, "magnetic_order": "none"}, "notes_on_the_results": {"notes": ["In r²SCAN the gap is only 0.21 eV, under the 0.3 eV that we ask of an infrared spectrum. So the spectrum's numbers are only as calculated, and the instability is unsure too. None but the number of lines counts as a value.", "The mode at 199i cm⁻¹ would give the strongest line if its frequency were real.", "The Born charges, as means over directions and each element's atoms, are 4.25 for Sc, 8.04 for Ti, −3.10 for O and −3.16 for Se. A line's dipole needn't follow from the mean Born charges, since their principal values run from 3.33 to 5.20 for Sc, from 3.68 to 15.53 for Ti, from −4.53 to −2.16 for O and from −7.76 to −1.33 for Se.", "An imaginary frequency means that in r²SCAN the crystal would distort along that vibration. Moving the atoms along the vibration at 199i cm⁻¹ would lower the space group to C2.", "The remaining notes are on the crystal's structure and ground state.", "In r²SCAN, a gap as narrow as this crystal's is often half the real one, or less."]}, "run_times": {"this_property": ["r²SCAN DFPT Γ-point phonons, permittivity and Born charges with their ground state (13 atoms, 192 k-points): 35 min on 16 vCPUs (AMD EPYC).", "r²SCAN DFPT permittivity and Born charges with their ground state (13 atoms, 756 k-points, 2,100-point k-mesh for the density and further k-points of its own for the field's response): 2.3 min on 32 vCPUs (Intel Xeon).", "Together these used 10 vCPU-hours."]}}